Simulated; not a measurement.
{"formula": "WNiP8", "space_group": "P-31c", "property": "band gap", "method": {"name": "HSE06, without phonons or spin–orbit coupling, but for the values that name the coupling", "program": "dft", "known_error": "In our tests HSE06 closed several narrow gaps, of up to 0.3 eV, and an optical one of 0.75 eV. A zero can also be false where the real crystal has a lower symmetry."}, "structure": {"cell": {"a": 6.231, "c": 8.758}, "sites": [["W", "2c", "1/3", "2/3", 0.25], ["Ni", "2b", 0, 0, 0], ["P", "4f", "1/3", "2/3", 0.5369], ["P", "12i", 0.0451, 0.3204, 0.6532]], "relaxed_in": "r²SCAN", "starting_structure": "a calculated one from the Materials Project"}, "values": {"band_gap_eV": 0.0, "band_gap_with_spin_orbit_eV": 0.0}, "ground_state": {"method": "r²SCAN", "program": "dft", "energy_above_hull_meV_per_atom": 15, "band_gap_eV": 0.0, "band_gap_with_spin_orbit_eV": 0.0, "magnetic_order": "none"}, "notes_on_the_results": {"notes": ["The valence and conduction bands overlap, by at least 0.07 eV.", "When HSE06 is made self-consistent with spin–orbit coupling, any gap is still under 0.05 eV."]}, "run_times": {"this_property": ["HSE06 single point with band energies (20 atoms, 48 k-points, bands at 5 k-points): 44 s on 16 vCPUs (AMD EPYC).", "HSE06+SOC single point with band energies (20 atoms, 48 k-points, bands at 2 k-points): 3.5 min on 32 vCPUs (AMD EPYC).", "Together these used 2.1 vCPU-hours."]}}